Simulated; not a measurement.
{"series": "A free film of polar orthorhombic (Pca2₁) Hf0.5Zr0.5O2 with (100) faces, 4 layers of cations thick, at its crystal's own lattice, with both faces ended alike", "what_changes": "the ending", "about": "These values are gathered from the members' own records, and the series may have further members that aren't given here. A pair of members is compared in the methods that have both. The methods disagree on it if two put it in opposite orders, each by more than any stated margin, and it's otherwise too close to tell if one is within that margin. Signs are counted likewise. A percentage is null where the mean size is within the margin. Agreement between methods doesn't show that they're right.", "quantities": [{"quantity": "the film's gap, in eV", "methods_and_checks": [{"for": ["bare"], "about": "Single points, in VASP unless another code is named, on r²SCAN+rVV10 structures that the learned potential PET-MAD searched, at 0 K with static nuclei. One-shot HSE06 is HSE06's energy and levels on r²SCAN+rVV10's orbitals, without self-consistency. The crystals' ionisation energies in HSE06, one-shot or self-consistent, against 9 from photoemission on oxides and GaN: 7% off on average (our mark is 10%), and 3 are too large in size; the changes between them are 71% off (mark 50%), and 24 of 27 go the right way. This missed our marks. A search with twice the effort, from another seed, found a lower form, by over 0.02 J/m², in 0 of 40 bare films that keep their phase. The largest gain was 0.00 J/m², or 0% of their mean surface energy. The records give the forms so found, but a film with no such start may have missed as much. One-shot gaps are wider than self-consistent ones by 10% in TiO2, 32% in CeO2, and within 5% of them in our other compounds that had both."}, {"for": ["2 × (H2O taken up) on each face"], "about": "Single points, in VASP unless another code is named, on r²SCAN+rVV10 structures that the learned potential PET-MAD searched, at 0 K with static nuclei. One-shot HSE06 is HSE06's energy and levels on r²SCAN+rVV10's orbitals, without self-consistency. The crystals' ionisation energies in HSE06, one-shot or self-consistent, against 9 from photoemission on oxides and GaN: 7% off on average (our mark is 10%), and 3 are too large in size; the changes between them are 71% off (mark 50%), and 24 of 27 go the right way. This missed our marks. A search with twice the effort, from another seed, found a lower form, by over 0.02 J/m², in 3 of 34 films with an ending or moved ions that keep their phase. The largest gain was 0.09 J/m², or 8% of their mean surface energy. The records give the forms so found, but a film with no such start may have missed as much. With hydrogen on the faces, the levels depend on which of several nearly tied arrangements is lowest. In 33 of our first 94 watered films with several forms, those within 0.1 eV of each other differed by over 0.5 eV in the vacuum's step, and by up to 1.9 eV, or 30% of an ionisation energy. One-shot gaps are wider than self-consistent ones by 10% in TiO2, 32% in CeO2, and within 5% of them in our other compounds that had both."}, {"for": ["2 × (O replaced by 2 F) on each face"], "about": "Single points, in VASP unless another code is named, on r²SCAN+rVV10 structures that the learned potential PET-MAD searched, at 0 K with static nuclei. One-shot HSE06 is HSE06's energy and levels on r²SCAN+rVV10's orbitals, without self-consistency. The crystals' ionisation energies in HSE06, one-shot or self-consistent, against 9 from photoemission on oxides and GaN: 7% off on average (our mark is 10%), and 3 are too large in size; the changes between them are 71% off (mark 50%), and 24 of 27 go the right way. This missed our marks. A search with twice the effort, from another seed, found a lower form, by over 0.02 J/m², in 3 of 34 films with an ending or moved ions that keep their phase. The largest gain was 0.09 J/m², or 8% of their mean surface energy. The records give the forms so found, but a film with no such start may have missed as much. One-shot gaps are wider than self-consistent ones by 10% in TiO2, 32% in CeO2, and within 5% of them in our other compounds that had both."}], "members": [{"member": "bare", "note": "A film that we count as having left this phase is 0.03 J/m² lower in r²SCAN+rVV10. It may be partway to the tetragonal (P4₂/nmc) phase, whose crystal, turned and evenly strained, fits its middle better than its own does: the atoms are a root-mean-square 0.21 Å off, against 0.26.", "r²SCAN+rVV10": 4.05, "one-shot HSE06": 5.29, "HSE06": 5.19}, {"member": "2 × (H2O taken up) on each face", "note": "The bare film that its change counts from is only metastable, 0.03 J/m² over one that has left the phase, in r²SCAN+rVV10.", "r²SCAN+rVV10": 4.65, "one-shot HSE06": 5.89, "HSE06": 5.79}, {"member": "2 × (O replaced by 2 F) on each face", "note": "The bare film that its change counts from is only metastable, 0.03 J/m² over one that has left the phase, in r²SCAN+rVV10.", "r²SCAN+rVV10": 4.68, "one-shot HSE06": 5.93, "HSE06": 5.84}], "agreement": {"margin": 0.05, "all methods": {"on_each_member's_sign": {"agree": 3, "disagree": 0}, "on_each_pair's_order": {"agree": 2, "disagree": 0, "too_close_to_tell": 1}}, "one-shot HSE06 against r²SCAN+rVV10": {"on_each_member's_sign": {"agree": 3, "disagree": 0}, "on_each_pair's_order": {"agree": 2, "disagree": 0, "too_close_to_tell": 1}, "mean_difference": 1.24, "mean_absolute_difference_as_percent_of_the_mean_size": 27.9, "mean_absolute_difference_in_changes_between_members_as_percent_of_their_mean_size": 1.6}, "HSE06 against r²SCAN+rVV10": {"on_each_member's_sign": {"agree": 3, "disagree": 0}, "on_each_pair's_order": {"agree": 2, "disagree": 0, "too_close_to_tell": 1}, "mean_difference": 1.15, "mean_absolute_difference_as_percent_of_the_mean_size": 25.7, "mean_absolute_difference_in_changes_between_members_as_percent_of_their_mean_size": 3.2}}}, {"quantity": "the crystal's ionisation energy through the film's faces, as their mean, in eV", "methods_and_checks": [{"for": ["bare"], "about": "Single points, in VASP unless another code is named, on r²SCAN+rVV10 structures that the learned potential PET-MAD searched, at 0 K with static nuclei. One-shot HSE06 is HSE06's energy and levels on r²SCAN+rVV10's orbitals, without self-consistency. The crystals' ionisation energies in HSE06, one-shot or self-consistent, against 9 from photoemission on oxides and GaN: 7% off on average (our mark is 10%), and 3 are too large in size; the changes between them are 71% off (mark 50%), and 24 of 27 go the right way. This missed our marks. A search with twice the effort, from another seed, found a lower form, by over 0.02 J/m², in 0 of 40 bare films that keep their phase. The largest gain was 0.00 J/m², or 0% of their mean surface energy. The records give the forms so found, but a film with no such start may have missed as much. One-shot gaps are wider than self-consistent ones by 10% in TiO2, 32% in CeO2, and within 5% of them in our other compounds that had both."}, {"for": ["2 × (H2O taken up) on each face"], "about": "Single points, in VASP unless another code is named, on r²SCAN+rVV10 structures that the learned potential PET-MAD searched, at 0 K with static nuclei. One-shot HSE06 is HSE06's energy and levels on r²SCAN+rVV10's orbitals, without self-consistency. The crystals' ionisation energies in HSE06, one-shot or self-consistent, against 9 from photoemission on oxides and GaN: 7% off on average (our mark is 10%), and 3 are too large in size; the changes between them are 71% off (mark 50%), and 24 of 27 go the right way. This missed our marks. A search with twice the effort, from another seed, found a lower form, by over 0.02 J/m², in 3 of 34 films with an ending or moved ions that keep their phase. The largest gain was 0.09 J/m², or 8% of their mean surface energy. The records give the forms so found, but a film with no such start may have missed as much. With hydrogen on the faces, the levels depend on which of several nearly tied arrangements is lowest. In 33 of our first 94 watered films with several forms, those within 0.1 eV of each other differed by over 0.5 eV in the vacuum's step, and by up to 1.9 eV, or 30% of an ionisation energy. One-shot gaps are wider than self-consistent ones by 10% in TiO2, 32% in CeO2, and within 5% of them in our other compounds that had both."}, {"for": ["2 × (O replaced by 2 F) on each face"], "about": "Single points, in VASP unless another code is named, on r²SCAN+rVV10 structures that the learned potential PET-MAD searched, at 0 K with static nuclei. One-shot HSE06 is HSE06's energy and levels on r²SCAN+rVV10's orbitals, without self-consistency. The crystals' ionisation energies in HSE06, one-shot or self-consistent, against 9 from photoemission on oxides and GaN: 7% off on average (our mark is 10%), and 3 are too large in size; the changes between them are 71% off (mark 50%), and 24 of 27 go the right way. This missed our marks. A search with twice the effort, from another seed, found a lower form, by over 0.02 J/m², in 3 of 34 films with an ending or moved ions that keep their phase. The largest gain was 0.09 J/m², or 8% of their mean surface energy. The records give the forms so found, but a film with no such start may have missed as much. One-shot gaps are wider than self-consistent ones by 10% in TiO2, 32% in CeO2, and within 5% of them in our other compounds that had both."}], "members": [{"member": "bare", "note": "A film that we count as having left this phase is 0.03 J/m² lower in r²SCAN+rVV10. It may be partway to the tetragonal (P4₂/nmc) phase, whose crystal, turned and evenly strained, fits its middle better than its own does: the atoms are a root-mean-square 0.21 Å off, against 0.26.", "r²SCAN+rVV10": 7.8, "one-shot HSE06": 8.55, "HSE06": 8.55}, {"member": "2 × (H2O taken up) on each face", "note": "The bare film that its change counts from is only metastable, 0.03 J/m² over one that has left the phase, in r²SCAN+rVV10.", "r²SCAN+rVV10": 6.24, "one-shot HSE06": 7.0, "HSE06": 6.98}, {"member": "2 × (O replaced by 2 F) on each face", "note": "The bare film that its change counts from is only metastable, 0.03 J/m² over one that has left the phase, in r²SCAN+rVV10.", "r²SCAN+rVV10": 9.42, "one-shot HSE06": 10.17, "HSE06": 10.29}], "agreement": {"margin": 0.05, "all methods": {"on_each_member's_sign": {"agree": 3, "disagree": 0}, "on_each_pair's_order": {"agree": 3, "disagree": 0}}, "one-shot HSE06 against r²SCAN+rVV10": {"on_each_member's_sign": {"agree": 3, "disagree": 0}, "on_each_pair's_order": {"agree": 3, "disagree": 0}, "mean_difference": 0.753, "mean_absolute_difference_as_percent_of_the_mean_size": 9.6, "mean_absolute_difference_in_changes_between_members_as_percent_of_their_mean_size": 0.3}, "HSE06 against r²SCAN+rVV10": {"on_each_member's_sign": {"agree": 3, "disagree": 0}, "on_each_pair's_order": {"agree": 3, "disagree": 0}, "mean_difference": 0.787, "mean_absolute_difference_as_percent_of_the_mean_size": 10.1, "mean_absolute_difference_in_changes_between_members_as_percent_of_their_mean_size": 4.1}}}, {"quantity": "the mean surface stress, in N/m", "methods_and_checks": [{"for": ["bare"], "about": "Single points, in VASP unless another code is named, on r²SCAN+rVV10 structures that the learned potential PET-MAD searched, at 0 K with static nuclei. One-shot HSE06 is HSE06's energy and levels on r²SCAN+rVV10's orbitals, without self-consistency. It hasn't been checked against measurements. A search with twice the effort, from another seed, found a lower form, by over 0.02 J/m², in 0 of 40 bare films that keep their phase. The largest gain was 0.00 J/m², or 0% of their mean surface energy. The records give the forms so found, but a film with no such start may have missed as much."}, {"for": ["2 × (H2O taken up) on each face", "2 × (O replaced by 2 F) on each face"], "about": "Single points, in VASP unless another code is named, on r²SCAN+rVV10 structures that the learned potential PET-MAD searched, at 0 K with static nuclei. One-shot HSE06 is HSE06's energy and levels on r²SCAN+rVV10's orbitals, without self-consistency. It hasn't been checked against measurements. A search with twice the effort, from another seed, found a lower form, by over 0.02 J/m², in 3 of 34 films with an ending or moved ions that keep their phase. The largest gain was 0.09 J/m², or 8% of their mean surface energy. The records give the forms so found, but a film with no such start may have missed as much."}], "members": [{"member": "bare", "note": "A film that we count as having left this phase is 0.03 J/m² lower in r²SCAN+rVV10. It may be partway to the tetragonal (P4₂/nmc) phase, whose crystal, turned and evenly strained, fits its middle better than its own does: the atoms are a root-mean-square 0.21 Å off, against 0.26.", "r²SCAN+rVV10": 0.96}, {"member": "2 × (H2O taken up) on each face", "note": "The bare film that its change counts from is only metastable, 0.03 J/m² over one that has left the phase, in r²SCAN+rVV10.", "r²SCAN+rVV10": -0.33}, {"member": "2 × (O replaced by 2 F) on each face", "note": "The bare film that its change counts from is only metastable, 0.03 J/m² over one that has left the phase, in r²SCAN+rVV10.", "r²SCAN+rVV10": -0.05}]}, {"quantity": "the vacuum's level beside the polarisation's negative face, over that beside its positive one, in eV", "methods_and_checks": [{"for": ["bare"], "about": "Single points, in VASP unless another code is named, on r²SCAN+rVV10 structures that the learned potential PET-MAD searched, at 0 K with static nuclei. One-shot HSE06 is HSE06's energy and levels on r²SCAN+rVV10's orbitals, without self-consistency. It hasn't been checked against measurements. A search with twice the effort, from another seed, found a lower form, by over 0.02 J/m², in 0 of 40 bare films that keep their phase. The largest gain was 0.00 J/m², or 0% of their mean surface energy. The records give the forms so found, but a film with no such start may have missed as much."}, {"for": ["2 × (H2O taken up) on each face"], "about": "Single points, in VASP unless another code is named, on r²SCAN+rVV10 structures that the learned potential PET-MAD searched, at 0 K with static nuclei. One-shot HSE06 is HSE06's energy and levels on r²SCAN+rVV10's orbitals, without self-consistency. It hasn't been checked against measurements. A search with twice the effort, from another seed, found a lower form, by over 0.02 J/m², in 3 of 34 films with an ending or moved ions that keep their phase. The largest gain was 0.09 J/m², or 8% of their mean surface energy. The records give the forms so found, but a film with no such start may have missed as much. With hydrogen on the faces, the levels depend on which of several nearly tied arrangements is lowest. In 33 of our first 94 watered films with several forms, those within 0.1 eV of each other differed by over 0.5 eV in the vacuum's step, and by up to 1.9 eV, or 30% of an ionisation energy."}, {"for": ["2 × (O replaced by 2 F) on each face"], "about": "Single points, in VASP unless another code is named, on r²SCAN+rVV10 structures that the learned potential PET-MAD searched, at 0 K with static nuclei. One-shot HSE06 is HSE06's energy and levels on r²SCAN+rVV10's orbitals, without self-consistency. It hasn't been checked against measurements. A search with twice the effort, from another seed, found a lower form, by over 0.02 J/m², in 3 of 34 films with an ending or moved ions that keep their phase. The largest gain was 0.09 J/m², or 8% of their mean surface energy. The records give the forms so found, but a film with no such start may have missed as much."}], "members": [{"member": "bare", "note": "A film that we count as having left this phase is 0.03 J/m² lower in r²SCAN+rVV10. It may be partway to the tetragonal (P4₂/nmc) phase, whose crystal, turned and evenly strained, fits its middle better than its own does: the atoms are a root-mean-square 0.21 Å off, against 0.26.", "r²SCAN+rVV10": 0.05, "r²SCAN": 0.05, "PBEsol": 0.05, "LDA": 0.05}, {"member": "2 × (H2O taken up) on each face", "note": "The bare film that its change counts from is only metastable, 0.03 J/m² over one that has left the phase, in r²SCAN+rVV10.", "r²SCAN+rVV10": 0.26, "r²SCAN": 0.26, "PBEsol": 0.25, "LDA": 0.24}, {"member": "2 × (O replaced by 2 F) on each face", "note": "The bare film that its change counts from is only metastable, 0.03 J/m² over one that has left the phase, in r²SCAN+rVV10.", "r²SCAN+rVV10": 0.03, "r²SCAN": 0.03, "PBEsol": 0.02, "LDA": 0.03}], "agreement": {"margin": 0.05, "all methods": {"on_each_member's_sign": {"agree": 1, "disagree": 0, "too_close_to_tell": 2}, "on_each_pair's_order": {"agree": 2, "disagree": 0, "too_close_to_tell": 1}}, "r²SCAN against r²SCAN+rVV10": {"on_each_member's_sign": {"agree": 1, "disagree": 0, "too_close_to_tell": 2}, "on_each_pair's_order": {"agree": 2, "disagree": 0, "too_close_to_tell": 1}, "mean_difference": 0.0, "mean_absolute_difference_as_percent_of_the_mean_size": 0.0, "mean_absolute_difference_in_changes_between_members_as_percent_of_their_mean_size": 0.0}, "PBEsol against r²SCAN+rVV10": {"on_each_member's_sign": {"agree": 1, "disagree": 0, "too_close_to_tell": 2}, "on_each_pair's_order": {"agree": 2, "disagree": 0, "too_close_to_tell": 1}, "mean_difference": -0.00667, "mean_absolute_difference_as_percent_of_the_mean_size": 5.9, "mean_absolute_difference_in_changes_between_members_as_percent_of_their_mean_size": 4.3}, "LDA against r²SCAN+rVV10": {"on_each_member's_sign": {"agree": 1, "disagree": 0, "too_close_to_tell": 2}, "on_each_pair's_order": {"agree": 2, "disagree": 0, "too_close_to_tell": 1}, "mean_difference": -0.00667, "mean_absolute_difference_as_percent_of_the_mean_size": 5.9, "mean_absolute_difference_in_changes_between_members_as_percent_of_their_mean_size": 8.7}}}, {"quantity": "the polar shift in the film's middle, as a percentage of the crystal's", "methods_and_checks": [{"for": ["bare"], "about": "Single points, in VASP unless another code is named, on r²SCAN+rVV10 structures that the learned potential PET-MAD searched, at 0 K with static nuclei. One-shot HSE06 is HSE06's energy and levels on r²SCAN+rVV10's orbitals, without self-consistency. It hasn't been checked against measurements. A search with twice the effort, from another seed, found a lower form, by over 0.02 J/m², in 0 of 40 bare films that keep their phase. The largest gain was 0.00 J/m², or 0% of their mean surface energy. The records give the forms so found, but a film with no such start may have missed as much."}, {"for": ["2 × (H2O taken up) on each face"], "about": "Single points, in VASP unless another code is named, on r²SCAN+rVV10 structures that the learned potential PET-MAD searched, at 0 K with static nuclei. One-shot HSE06 is HSE06's energy and levels on r²SCAN+rVV10's orbitals, without self-consistency. It hasn't been checked against measurements. A search with twice the effort, from another seed, found a lower form, by over 0.02 J/m², in 3 of 34 films with an ending or moved ions that keep their phase. The largest gain was 0.09 J/m², or 8% of their mean surface energy. The records give the forms so found, but a film with no such start may have missed as much. With hydrogen on the faces, the levels depend on which of several nearly tied arrangements is lowest. In 33 of our first 94 watered films with several forms, those within 0.1 eV of each other differed by over 0.5 eV in the vacuum's step, and by up to 1.9 eV, or 30% of an ionisation energy."}, {"for": ["2 × (O replaced by 2 F) on each face"], "about": "Single points, in VASP unless another code is named, on r²SCAN+rVV10 structures that the learned potential PET-MAD searched, at 0 K with static nuclei. One-shot HSE06 is HSE06's energy and levels on r²SCAN+rVV10's orbitals, without self-consistency. It hasn't been checked against measurements. A search with twice the effort, from another seed, found a lower form, by over 0.02 J/m², in 3 of 34 films with an ending or moved ions that keep their phase. The largest gain was 0.09 J/m², or 8% of their mean surface energy. The records give the forms so found, but a film with no such start may have missed as much."}], "members": [{"member": "bare", "note": "A film that we count as having left this phase is 0.03 J/m² lower in r²SCAN+rVV10. It may be partway to the tetragonal (P4₂/nmc) phase, whose crystal, turned and evenly strained, fits its middle better than its own does: the atoms are a root-mean-square 0.21 Å off, against 0.26.", "r²SCAN+rVV10": 40.0}, {"member": "2 × (H2O taken up) on each face", "note": "The bare film that its change counts from is only metastable, 0.03 J/m² over one that has left the phase, in r²SCAN+rVV10.", "r²SCAN+rVV10": 96.0}, {"member": "2 × (O replaced by 2 F) on each face", "note": "The bare film that its change counts from is only metastable, 0.03 J/m² over one that has left the phase, in r²SCAN+rVV10.", "r²SCAN+rVV10": 101.0}]}]}